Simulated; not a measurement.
{"formula": "LaCoAsO6", "space_group": "C2", "property": "electric field gradients and quadrupole couplings", "method": {"name": "r²SCAN+U (U = 2.3 eV on Co)", "program": "dft", "known_error": "In our tests on 74 crystals, none a known magnet or with a U, 83 quadrupole couplings lay typically 10% from the measured ones, but small ones can be far off, and in four salts with nearly degenerate d orbitals Fe's Mössbauer splittings were mostly 1.6 to 3 times too large."}, "notes": ["The gradients are for atoms at rest. Vzz is the tensor's principal value of largest size. A coupling is the size of eQVzz/h, for the isotope's tabulated quadrupole moment Q (Stone, IAEA, INDC(NDS)-0833, 2021). A site's number counts its element's sites in the structure's order.", "The gradients are those of the magnetic state, whose order, uneven filling of the orbitals or slight distortion can give a site a gradient or an asymmetry that the structure's symmetry forbids. Where it makes a site's atoms differ, the largest is given. An NQR line leaves out the hyperfine field of that order, which would split it.", "The remaining notes are on the crystal's structure and ground state.", "The crystal's structure is within 0.1 Å of space group P312.", "In our tests on oxides, the gap in r²SCAN with a U missed measured ones by 0.5 eV on average, and was about as often too wide as too narrow.", "r²SCAN+U can choose the wrong magnetic order, or give one to a crystal that really has none.", "With a U, an order of the d orbitals can distort a crystal far more than it really does."], "caution": "Some of these results are doubtful; see the notes after them.", "values": {"sites": {"La": {"Vzz_1e21_V_per_m2": -16.7, "asymmetry": 0.07, "isotope": "139La", "quadrupole_coupling_size_MHz": 83.0, "highest_NQR_line_MHz": 17.8}, "Co": {"Vzz_1e21_V_per_m2": -15.0, "asymmetry": 0.35, "isotope": "59Co", "quadrupole_coupling_size_MHz": 153, "highest_NQR_line_MHz": 32.3}, "As": {"Vzz_1e21_V_per_m2": 2.89, "asymmetry": 0.13, "Vzz_axis": "at 77° to its shortest bond (to O)", "isotope": "75As", "quadrupole_coupling_size_MHz": 21.7, "highest_NQR_line_MHz": 10.9}, "O1": {"Vzz_1e21_V_per_m2": -10.5, "asymmetry": 0.66, "isotope": "17O", "quadrupole_coupling_size_MHz": 6.52, "highest_NQR_line_MHz": 1.82}, "O2": {"Vzz_1e21_V_per_m2": -10.1, "asymmetry": 0.66, "isotope": "17O", "quadrupole_coupling_size_MHz": 6.27, "highest_NQR_line_MHz": 1.75}, "O3": {"Vzz_1e21_V_per_m2": -8.44, "asymmetry": 0.83, "isotope": "17O", "quadrupole_coupling_size_MHz": 5.22, "highest_NQR_line_MHz": 1.42}}}, "structure": {"cell": {"a": 4.915, "b": 8.434, "c": 5.231, "beta": 90.72}, "sites": [["La", "2a", 0, 0, 0], ["Co", "2b", 0, 0.6678, 0.5], ["As", "2b", 0, 0.33, 0.5], ["O", "4c", 0.1194, 0.4938, 0.6985], ["O", "4c", 0.1853, 0.1887, 0.7001], ["O", "4c", 0.195, 0.8063, 0.6995]], "relaxed_in": "r²SCAN+U (U = 2.3 eV on Co)", "starting_structure": "a calculated one from the Alexandria database"}, "ground_state": {"method": "r²SCAN+U", "program": "dft", "energy_above_hull_meV_per_atom": 93, "magnetic_order": "ferromagnetic", "kind_of_order_is_decided_in_this_method": false}, "notes_on_the_results": {"notes": ["By Löwdin's projections, As's p orbital along the axis of Vzz holds 0.66 electrons, and the two across it 0.67 each on average. These counts move charge from anions to cations, so they compare only between sites with like neighbours, and to about 0.03 electron. In our tests an imbalance of under 0.2 electron followed the gradient poorly.", "Where the asymmetry is near 1, Vzz's sign and axis say little.", "The remaining notes are on the crystal's structure and ground state.", "The crystal's relaxation began in space group P312 with 9 atoms in the primitive cell, and didn't keep that symmetry.", "The magnetic order is undecided, since the lowest states are too close to rank with confidence.", "The gap depends on the order: in r²SCAN+U and on the same k-points, another state, with opposed spins and no net moment, has a gap that is 0.12 eV wider.", "The electrons with a U may settle in several states, and this is the lowest that a search found in this cell."]}, "run_times": {"this_property": ["r²SCAN+U single point with electric field gradients (9 atoms, 384 k-points, spin-polarised): 35 s on 16 vCPUs (AMD EPYC).", "r²SCAN+U single point (9 atoms, 384 k-points, spin-polarised): 48 s on 16 vCPUs (AMD EPYC).", "Together these used 22 vCPU-minutes."]}}